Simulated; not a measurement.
{"formula": "Ni3IrZn4", "space_group": "Pmmm", "property": "Bader charges", "method": {"name": "r²SCAN, with Bader's analysis of the density", "program": "our DFT code", "known_error": "In our tests on over 100 crystals, our DFT code's and VASP's mean charges of an element differed by 0.01 e in the median, and by about 0.3 e at most, in perchlorates, where our DFT code's match a calculation with all the electrons."}, "notes": ["Sites are numbered by element in the order of the structure's list, and are given only where an element's atoms differ by 0.05 e or more.", "A Bader charge is not an oxidation state: in a salt it's usually smaller, and in an alloy it also counts how the atoms share the space.", "Our own script averages the atoms' charges, and gives any maximum of the density on a bond between two like atoms of a non-metal or metalloid to those atoms.", "Electrons between the atoms, as in an electride, count as an atom's unless the density has a maximum there.", "The values leave out spin–orbit coupling."], "structure": {"cell": {"a": 3.036, "b": 4.012, "c": 7.973}, "sites": [["Ni", "1a", 0, 0, 0], ["Ni", "2r", 0, 0.5, 0.2441], ["Ir", "1c", 0, 0, 0.5], ["Zn", "1f", 0.5, 0.5, 0], ["Zn", "1h", 0.5, 0.5, 0.5], ["Zn", "2s", 0.5, 0, 0.2401]], "relaxed_in": "r²SCAN", "starting_structure": "a calculated one from the Alexandria database"}, "values": {"mean_charges_e": {"Ni": -0.17, "Ir": -0.85, "Zn": 0.34}, "charges_of_unlike_sites_e": {"Ni1": -0.23, "Ni2": -0.15, "Zn1": 0.24, "Zn2": 0.45, "Zn3": 0.34}, "mean_basin_volumes_Å3": {"Ni": 12.1, "Ir": 17.9, "Zn": 10.8}}, "ground_state": {"method": "r²SCAN", "program": "our DFT code", "energy_above_hull_meV_per_atom": 4, "magnetic_order": "none"}, "run_times": {"this_property": ["Our DFT code, r²SCAN single point with Bader charges (8 atoms, 864 k-points): 45 s on 4 vCPUs (AMD EPYC)."]}}